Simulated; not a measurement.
{"formula": "AgI", "space_group": "F-43m", "property": "Seebeck coefficient against doping and temperature", "of": {"carriers": "electrons"}, "method": {"name": "Boltzmann equation at a constant relaxation time, on r²SCAN's bands with spin–orbit coupling and without rVV10", "program": "The DFT code and BoltzTraP2 26.3.1", "known_error": "In our only tests with gaps over 1 eV in r²SCAN, on three oxides and TiCoSb, whose gaps reach 2.2 eV, it fell short of all 14 measured coefficients, typically by a third."}, "notes": ["BoltzTraP2 interpolated the bands from 61 k-points that symmetry leaves distinct, and misses further points near the edges by about 1 meV.", "Each mass is that of one parabolic band with as many electrons and the same conductivity or Seebeck coefficient.", "While one sign of carrier conducts, the coefficient depends on how the relaxation time changes with energy, and not on its length. The second set of values has scattering in proportion to the density of states, which in doped crystals missed measurements by more, nearly always falling short, and sometimes had the wrong sign.", "The highest power factor is sought among the dopings of 10¹⁷ to 10²¹ per cm³ that give the coefficient the carriers' own sign, and leave the Fermi level within 0.5 eV of the gap.", "Doping only moves the Fermi level in the static crystal's bands, which is crude at 10²¹ per cm³. Phonon drag and polarons are left out, and whether the crystal can be so doped or so heated isn't calculated.", "The remaining notes are on the crystal's structure and ground state.", "A real form can lie above another if it is made at high pressure or temperature. DFT can also misrank two forms, as r²SCAN puts rutile above anatase, and hcp Co above bcc.", "r²SCAN+rVV10 puts Cu's and Ag's filled d levels too high, so such a compound's gap is typically 1 to 2 eV too narrow, and can close.", "With spin–orbit coupling a gap in r²SCAN+rVV10 is usually too narrow, so it needn't be nearer the real one than the gap without."], "caution": "Some of these results are doubtful; see the notes after them.", "structure": {"cell": {"a": 6.518}, "sites": [["Ag", "4a", 0, 0, 0], ["I", "4c", 0.25, 0.25, 0.25]], "relaxed_in": "r²SCAN+rVV10", "starting_structure": "a measured one from the Crystallography Open Database"}, "values": {"net_doping_per_cm3": [1e+18, 1e+19, 1e+20, 1e+21], "seebeck_coefficient_microvolt_per_K": {"300 K": [-288, -117, -32, null], "600 K": [-380, -193, -63, null], "900 K": [-436, -244, -92, null]}, "seebeck_coefficient_with_scattering_by_density_of_states_microvolt_per_K": {"300 K": [-237, -79, -12, null], "600 K": [-324, -142, -27, null], "900 K": [-377, -187, -45, null]}, "conductivity_over_relaxation_time_1e18_per_ohm_m_s": {"300 K": [0.13, 1.3, 10, null], "600 K": [0.13, 1.2, 9.9, null], "900 K": [0.12, 1.1, 9.6, null]}, "undoped_seebeck_coefficient_microvolt_per_K": {"900 K": -515}, "undoped_seebeck_coefficient_with_scattering_by_density_of_states_microvolt_per_K": {"900 K": -889}, "undoped_conductivity_over_relaxation_time_1e18_per_ohm_m_s": {"900 K": 0.00024}, "undoped_carriers_of_each_sign_per_cm3": {"900 K": 1600000000000000.0}, "fermi_level_above_the_conduction_band_bottom_eV": {"300 K": [-0.02, 0.07, 0.33, null], "600 K": [-0.1, 0.04, 0.32, null], "900 K": [-0.2, 0.0, 0.31, null]}, "conductivity_mass_in_electron_masses": {"300 K": [0.21, 0.22, 0.28, null], "600 K": [0.23, 0.23, 0.28, null], "900 K": [0.24, 0.25, 0.29, null]}, "seebeck_mass_in_electron_masses": {"300 K": [0.2, 0.2, 0.23, null], "600 K": [0.21, 0.21, 0.23, null], "900 K": [0.21, 0.22, 0.24, null]}, "highest_power_factor_over_relaxation_time_1e10_W_per_m_K2_s": {"300 K": 1.8, "600 K": 4.9, "900 K": 8.8}, "doping_at_that_power_factor_per_cm3": {"300 K": 8e+18, "600 K": 2e+19, "900 K": 4e+19}, "seebeck_coefficient_at_that_power_factor_microvolt_per_K": {"300 K": -132, "600 K": -137, "900 K": -136}, "gap_of_these_bands_eV": 1.6}, "ground_state": {"method": "r²SCAN+rVV10", "program": "dft", "energy_above_hull_meV_per_atom": 22, "magnetic_order": "none"}, "notes_on_the_results": {"notes": ["The bands have a gap of 1.60 eV, against a gap of 1.82 eV without spin–orbit coupling.", "Within 0.3 eV of their bottom, the conduction bands have minima at Γ (one valley).", "The undoped values hang on the gap, and the coefficient above all on the assumption that electrons and holes have the same relaxation time. At 900 K they hold only for a perfect crystal, since a real one's defects can outnumber so few carriers. At 900 K the coefficient can be tens of μV/K off, since the sums count no state over 18 kT from the Fermi level. At 300 and 600 K the gap is too wide for the sums to give them.", "A null Seebeck coefficient at one doping is where the Fermi level would lie over 0.5 eV beyond the gap, which wasn't calculated.", "The remaining notes are on the crystal's structure and ground state.", "The crystal lies 22 meV per atom above another structure of this formula, one from the Materials Project in space group P6_3mc."]}, "run_times": {"this_property": ["r²SCAN single point, 2 runs (2 atoms): 4 s (5×5×5 k-mesh) and 5 s (8×8×8 k-mesh) on 4 vCPUs (AMD EPYC).", "r²SCAN single point with band energies, 2 runs (2 atoms, 5×5×5 k-mesh): 4 s (bands at 47 k-points) and 4 s (bands at 2 k-points) on 4 vCPUs (AMD EPYC).", "r²SCAN+SOC single point with band energies, 4 runs (2 atoms, 5×5×5 k-mesh): from 8 s (bands at 29 k-points) to 13 s (bands at 36 k-points) on 4 vCPUs (Intel Xeon), summing to 38 s.", "BoltzTraP2, band interpolation and Boltzmann transport (2 atoms, 8 bands, 61 irreducible k-points): 14 s on 4 vCPUs (AMD EPYC).", "BoltzTraP2, band interpolation and search for valleys (2 atoms, 8 bands, 61 irreducible k-points): 11 s on 4 vCPUs (AMD EPYC).", "Together these used 5.3 vCPU-minutes."]}}